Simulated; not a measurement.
{"material": "amorphous Si₄₅Ba₃₀B₁₈La₇ oxide", "family": "silicate glasses and oxynitrides", "design": {"base": "Si", "second": "La", "second_percent": 7, "third": "Ba", "third_percent": 30, "fourth": "B", "fourth_percent": 18, "nitrogen": 0}, "nominal_atomic_percent": {"B": 6.99, "Ba": 11.65, "La": 2.72, "O": 61.17, "Si": 17.48}, "method": "One cell of this glass, which learned potentials quenched from the melt and DFT then relaxed. One cell's values scatter about the glass's. Springs kept the hot anions from pairing. So fast a quench leaves more disorder than a real glass has, and the composition may really crystallise or unmix. VASP then calculated the cells in r²SCAN+rVV10 at one k-point, without spin. A learned potential proposes how the ions follow a strain or a field, and directions in which it slides are pinned. That can leave one cell's modulus a fifth too high. The moduli are Voigt's averages, an upper bound. Neighbours are counted within 1.32 times the cation's usual distance to its three nearest anions, and their means are over the cations. The mean bond length averages each kind of bond's median. The formation energy is from the elements' crystals and molecules, with no correction. The electrons' responses are plain r²SCAN's. The spectrum is of independent electrons on a finer mesh, with the empty bands raised by HSE06's shift. Tauc's line is fitted where α is 30,000 to 200,000 per cm, and no gap is given where it ends well below the cells' lowest transitions. The index is at 633 nm, from ε∞ in a finite field, with that spectrum's dispersion.", "check_against_measurements": {"summary": "Against measurements on dense films and bulk glasses of oxides and oxynitrides, this method's mean error, and its root-mean-square error in a change, were: density 1% low and 5% (45 cases); Young's modulus 18% low and 21% (29 cases); index 1% high and 3% (34 cases); dielectric constant κ 3% low and 37% (76 cases); Tauc gap 13% low and 23% (31 cases, and 1 with no value). Over amorphous materials of all sorts, they were 1% high and 2% for 50 bond lengths, and 1% high and 13% for 53 coordination numbers. No formation energy or thermal conductivity was compared.", "properties": {"density": {"bar": "met", "least_change_taken_as_resolved": "12%"}, "Young's modulus": {"bar": "missed, with an error in a change of 21% (23% among films), against a bar of 11% and 64% for predicting no change", "least_change_taken_as_resolved": "26%"}, "refractive index": {"bar": "missed, with an error in a change of 4.1% among films, against a bar of 3.5% and 19% for predicting no change", "least_change_taken_as_resolved": "7%"}, "dielectric constant κ": {"bar": "missed, with an error in a change of 37% (45% among films), against a bar of 15% and 90% for predicting no change", "least_change_taken_as_resolved": "57%"}, "Tauc gap": {"bar": "missed, with an error in a change of 23%, against a bar of 9% and 39% for predicting no change", "least_change_taken_as_resolved": "26%"}, "mean bond length": {"bar": "missed, with an error in a change of 2.7% among films, against a bar of 2% and 22% for predicting no change", "least_change_taken_as_resolved": "4%"}, "mean coordination number": {"bar": "missed, with an error in a change of 13% (15% among films), against a bar of 10% and 69% for predicting no change", "least_change_taken_as_resolved": "17%"}}}, "atoms_in_the_cell": {"B": 7, "Ba": 12, "La": 3, "O": 63, "Si": 18}, "density_g_per_cm3": 3.797, "youngs_modulus_gpa": 48.485, "mean_coordination": 5.1, "mean_bond_length_angstrom": 2.201, "formation_energy_ev_per_atom": -3.091, "static_dielectric_constant": 8.85, "refractive_index": 1.648, "tauc_gap_ev": 6.116, "bulk_modulus_gpa": 44.411, "shear_modulus_gpa": 18.393, "electronic_dielectric_constant": 2.671, "hse06_gap_between_levels_at_gamma_ev": 4.886, "failures": [], "structure_from_the_learned_potential": {"cubic_cell_side_angstrom": 11.725, "positions_angstrom": {"B": [[4.35, 4.472, 8.524], [8.386, 7.143, 5.467], [9.528, 11.134, 10.645], [0.864, 2.146, 7.501], [4.839, 0.113, 10.853], [9.547, 3.473, 4.056], [3.906, 3.591, 5.604]], "Ba": [[10.219, 10.743, 2.66], [11.492, 4.69, 6.291], [1.503, 10.302, 9.605], [2.051, 0.404, 1.166], [9.687, 9.348, 8.026], [4.164, 5.907, 11.487], [7.082, 4.311, 6.942], [6.5, 9.097, 10.348], [0.799, 5.746, 9.87], [6.072, 5.373, 3.317], [7.229, 1.22, 0.78], [7.115, 0.888, 8.57]], "La": [[10.923, 1.773, 9.892], [0.676, 11.559, 5.753], [3.094, 2.173, 9.819]], "O": [[4.069, 6.633, 5.307], [9.606, 11.674, 0.158], [11.235, 7.903, 3.213], [7.095, 10.497, 4.955], [0.604, 2.249, 6.176], [5.279, 8.174, 0.757], [0.973, 5.683, 2.772], [3.328, 11.616, 4.582], [10.665, 11.116, 9.798], [0.335, 7.366, 0.791], [8.236, 4.602, 0.602], [10.447, 3.308, 1.231], [3.579, 2.63, 0.378], [10.728, 9.563, 5.243], [9.832, 5.101, 10.265], [7.5, 5.129, 9.74], [0.046, 7.653, 8.23], [4.682, 5.651, 7.737], [5.361, 1.275, 10.305], [8.71, 4.045, 3.115], [8.049, 8.355, 6.074], [0.674, 3.216, 8.389], [3.802, 10.082, 2.432], [2.933, 4.462, 6.181], [10.187, 5.893, 1.894], [3.351, 4.637, 9.439], [3.828, 1.823, 2.843], [9.482, 1.932, 7.658], [6.915, 10.105, 7.639], [10.26, 0.567, 5.371], [5.77, 3.361, 1.764], [1.291, 9.782, 0.445], [0.509, 7.371, 5.613], [3.451, 4.459, 2.321], [2.836, 7.825, 1.611], [3.53, 11.544, 10.499], [5.601, 11.074, 11.672], [7.751, 1.138, 5.889], [2.293, 7.731, 10.756], [1.286, 10.589, 3.528], [8.525, 2.669, 10.489], [3.509, 2.272, 5.451], [4.963, 7.933, 3.306], [5.7, 0.97, 4.444], [5.426, 8.744, 5.887], [1.841, 5.051, 0.336], [1.23, 3.17, 2.171], [3.073, 9.01, 4.721], [9.256, 5.646, 7.713], [9.736, 7.002, 5.122], [9.166, 3.153, 5.32], [10.876, 3.344, 3.754], [8.34, 10.776, 10.045], [8.033, 0.51, 3.208], [5.106, 4.011, 5.211], [1.096, 1.558, 10.854], [4.994, 3.324, 8.304], [11.485, 1.077, 2.408], [8.652, 7.571, 9.584], [2.331, 6.847, 7.298], [1.205, 0.895, 8.029], [1.431, 9.533, 7.025], [7.496, 6.198, 5.212]], "Si": [[4.407, 8.126, 4.831], [4.145, 1.277, 4.341], [11.576, 6.709, 2.173], [9.431, 4.497, 1.684], [9.33, 1.62, 6.101], [4.221, 3.03, 1.773], [1.706, 8.256, 0.438], [7.194, 0.344, 4.538], [6.846, 9.469, 6.187], [1.096, 7.964, 7.058], [11.455, 2.628, 2.37], [8.475, 4.226, 10.73], [4.279, 8.571, 1.915], [2.82, 10.286, 3.751], [1.866, 4.632, 1.853], [3.5, 5.934, 6.646], [10.969, 8.058, 4.832], [8.871, 6.056, 9.194]]}}, "structure_relaxed_by_dft": {"cubic_cell_side_angstrom": 11.691, "positions_angstrom": {"B": [[4.342, 4.437, 8.485], [8.393, 7.07, 5.459], [9.471, 11.143, 10.668], [0.849, 2.16, 7.488], [4.734, 0.064, 10.804], [9.517, 3.511, 4.061], [3.86, 3.58, 5.555]], "Ba": [[10.076, 10.744, 2.745], [11.44, 4.724, 6.283], [1.43, 10.281, 9.566], [2.011, 0.403, 1.183], [9.681, 9.349, 8.014], [4.226, 5.847, 11.461], [7.042, 4.258, 6.883], [6.49, 9.022, 10.272], [0.824, 5.729, 9.836], [6.062, 5.362, 3.28], [7.144, 1.149, 0.741], [7.058, 0.888, 8.555]], "La": [[10.849, 1.842, 9.901], [0.668, 11.557, 5.691], [3.023, 2.17, 9.783]], "O": [[4.154, 6.613, 5.278], [9.579, 11.664, 0.226], [11.209, 7.887, 3.182], [7.231, 10.45, 4.935], [0.549, 2.265, 6.168], [5.328, 8.129, 0.749], [1.014, 5.684, 2.763], [3.176, 11.59, 4.526], [10.584, 11.167, 9.782], [0.381, 7.336, 0.755], [8.217, 4.624, 0.596], [10.42, 3.274, 1.251], [3.57, 2.596, 0.379], [10.682, 9.524, 5.251], [9.79, 5.021, 10.19], [7.443, 5.134, 9.71], [0.077, 7.63, 8.179], [4.699, 5.617, 7.7], [5.274, 1.213, 10.232], [8.681, 4.066, 3.111], [8.046, 8.27, 6.092], [0.682, 3.229, 8.385], [3.792, 10.05, 2.421], [2.917, 4.484, 6.137], [10.192, 5.879, 1.857], [3.356, 4.628, 9.41], [3.909, 1.791, 2.835], [9.449, 1.959, 7.661], [6.958, 10.079, 7.616], [10.183, 0.561, 5.367], [5.789, 3.365, 1.693], [1.352, 9.742, 0.42], [0.554, 7.362, 5.567], [3.477, 4.428, 2.325], [2.882, 7.779, 1.595], [3.403, 11.518, 10.491], [5.494, 10.968, 11.603], [7.7, 1.18, 5.9], [2.36, 7.684, 10.698], [1.215, 10.442, 3.492], [8.413, 2.647, 10.478], [3.429, 2.265, 5.42], [5.016, 7.942, 3.288], [5.592, 0.804, 4.611], [5.438, 8.791, 5.85], [1.874, 5.018, 0.329], [1.244, 3.159, 2.194], [3.077, 8.959, 4.702], [9.202, 5.614, 7.65], [9.744, 6.952, 5.096], [9.135, 3.167, 5.318], [10.855, 3.412, 3.77], [8.271, 10.766, 10.101], [7.911, 0.616, 3.209], [5.07, 3.961, 5.147], [1.04, 1.618, 10.879], [4.956, 3.275, 8.247], [11.457, 1.078, 2.548], [8.665, 7.54, 9.551], [2.404, 6.906, 7.248], [1.225, 0.915, 8.003], [1.424, 9.55, 6.977], [7.503, 6.131, 5.176]], "Si": [[4.441, 8.12, 4.804], [4.086, 1.24, 4.35], [11.579, 6.698, 2.145], [9.413, 4.489, 1.676], [9.29, 1.645, 6.102], [4.243, 3.006, 1.756], [1.764, 8.213, 0.413], [7.148, 0.351, 4.57], [6.894, 9.433, 6.164], [1.129, 7.97, 7.009], [11.432, 2.631, 2.422], [8.405, 4.213, 10.697], [4.314, 8.551, 1.895], [2.761, 10.205, 3.713], [1.893, 4.614, 1.853], [3.53, 5.936, 6.605], [10.959, 8.03, 4.801], [8.84, 6.022, 9.14]]}}, "run_times": ["melt and quench on the learned potential PET-MAD-S 1.6, 6 runs (98 to 103 atoms): 8,142 to 10,499 s each on 4 vCPUs (AMD EPYC).", "r²SCAN+rVV10 relaxation in VASP, 6 runs (98 to 103 atoms): 346 to 5,572 s each on 16 vCPUs (AMD EPYC, Intel Xeon).", "r²SCAN response to a field in VASP, 4 runs (98 to 103 atoms): 1,150 to 2,269 s each on 16 vCPUs (AMD EPYC, Intel Xeon).", "r²SCAN+rVV10 force constants in VASP, 4 runs (98 to 103 atoms): 722 to 956 s each on 16 vCPUs (AMD EPYC, Intel Xeon).", "r²SCAN+rVV10 elastic constants in VASP, 6 runs (98 to 103 atoms): 865 to 1,674 s each on 16 vCPUs (AMD EPYC, Intel Xeon).", "HSE06 levels in VASP, 4 runs (98 to 103 atoms): 173 to 363 s each on 16 vCPUs (AMD EPYC, Intel Xeon).", "r²SCAN optical spectrum in VASP, 4 runs (98 to 103 atoms): 595 to 787 s each on 16 vCPUs (AMD EPYC, Intel Xeon)."]}